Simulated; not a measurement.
{"formula": "Y5CoAg4", "space_group": "P4/mmm", "property": "relaxed structure and formation energy", "method": {"name": "r²SCAN", "program": "dft", "known_error": "On magnetic metals in our tests, it missed measured formation enthalpies by 0.08 eV per atom and volumes by 2% on average. Its competing phases and elements may have used any of our builds. Put on one zero, their energies agreed within 0.13 meV per atom in nine of ten, but about one magnetic run in fifty ended in another state."}, "notes": ["A learned potential took the relaxation's first steps, and DFT finished it. No distortion of lower symmetry was looked for, except any that an order of spins or orbitals brings, so the crystal may be unstable against one.", "The hull is built from a list of measured and predicted phases of these elements, in the same method. Most of those were relaxed by a learned potential and then loosely by DFT, which in a few left the potential's cell as it was.", "In our tests the cohesive energies of 22 transition metals missed by 0.4 eV per atom on average, and a compound carries its elements' errors in proportion.", "The states at the Fermi level are averaged over about 0.1 eV.", "A label such as Y1 counts that element's sites, in the structure's order.", "The formation energy is relative to hcp Y (ferromagnetic in r²SCAN, unlike the real metal; the moments lower that metal by about 40 meV per Y atom), ferromagnetic fcc Co (lower in r²SCAN than its usual form) and fcc Ag.", "Our list of phases has no other structure of this formula, so none was compared.", "r²SCAN puts the magnetic metals Cr, Fe and Co too low in energy beside many of their compounds, so one that has been made can seem unstable, most of all where that element is among its competing phases. In our tests, the formation energies of CoSb, Co₂P, Zr₂Co, HfCo₂, FeGe, FeSi and Cr₃Si lay about 0.1 to 0.2 eV per atom above measured ones, but those of Pt's alloys with Cr or Fe (CrPt₃, FePt, FePt₃ and Fe₃Pt) lay about as far below.", "r²SCAN can give a metal moments that are too large, or that the real one lacks, and can choose the wrong order."], "caution": "Some of these results are doubtful; see the notes after them.", "structure": {"cell": {"a": 3.559, "c": 18.155}, "sites": [["Y", "1a", 0, 0, 0], ["Y", "2g", 0, 0, 0.2039], ["Y", "2g", 0, 0, 0.4101], ["Co", "1d", 0.5, 0.5, 0.5], ["Ag", "2h", 0.5, 0.5, 0.1016], ["Ag", "2h", 0.5, 0.5, 0.3067]], "relaxed_in": "r²SCAN", "before_relaxation": {"source": "a calculated one from the Alexandria database", "space_group": "P4/mmm", "cell": {"a": 3.559, "c": 18.298}, "sites": [["Y", "1a", 0, 0, 0], ["Y", "2g", 0, 0, 0.2051], ["Y", "2g", 0, 0, 0.4115], ["Co", "1d", 0.5, 0.5, 0.5], ["Ag", "2h", 0.5, 0.5, 0.1022], ["Ag", "2h", 0.5, 0.5, 0.3067]]}}, "values": {"formation_energy_eV_per_atom": -0.277, "energy_above_hull_meV_per_atom": 5, "cohesive_energy_eV_per_atom": 3.96, "band_gap_eV": 0.0, "states_at_fermi_level_per_eV_per_atom": 0.64, "unenhanced_sommerfeld_coefficient_mJ_per_K2_per_mol_of_atoms": 1.52, "density_g_per_cm3": 6.75, "volume_Å3_per_atom": 22.99, "magnetic_order": "antiferromagnetic", "kind_of_order_is_decided_in_this_method": false, "net_moment_μB_per_formula_unit": 0.0, "dimensions_of_bonding": 3, "is_polar": false, "nearest_neighbours_Å": {"Y–Co": 3.0, "Y–Ag": 3.12}, "neighbours": {"Y1": "8 Ag at 3.12 Å and 4 Y at 3.56 Å", "Y2": "8 Ag at 3.13 Å and 4 Y at 3.56 Å", "Y3": "4 Co at 3.00 Å, 4 Ag at 3.14 Å and 5 Y (1 at 3.26 and 4 at 3.56 Å)", "Co": "8 Y at 3.00 Å and 2 Ag at 3.51 Å", "Ag1": "8 Y (4 at 3.12 and 4 at 3.13 Å) and 4 Ag at 3.56 Å", "Ag2": "8 Y (4 at 3.13 and 4 at 3.14 Å), 1 Co at 3.51 Å and 4 Ag at 3.56 Å"}, "shortest_distances_of_other_pairs_Å": {"Co–Co": 3.56}, "lowest_mixture_of_other_formulas": [{"formula": "YAg", "space_group": "Pm-3m", "share_of_atoms": 0.8, "formation_energy_eV_per_atom": -0.323, "structure_is_from": "the Materials Project"}, {"formula": "YCo", "space_group": "R-3m", "share_of_atoms": 0.2, "formation_energy_eV_per_atom": -0.116, "structure_is_from": "the Materials Project"}], "energy_above_that_mixture_meV_per_atom": 5}, "notes_on_the_results": {"notes": ["The magnetic order is undecided, since the lowest states are too close to rank with confidence."]}, "run_times": {"relaxation_and_ground_state": ["The learned potential PET-OMat, first guess at the structure, which DFT may not use (10 atoms): 10 s on 4 vCPUs (AMD EPYC).", "r²SCAN single point, 8 runs (10 atoms): from 12 s (144 k-points, light settings) to 32 s (256 k-points, spin-polarised, light settings) on 4 vCPUs (AMD EPYC), summing to 3.0 min.", "r²SCAN single point, 9 runs (spin-polarised): from 13 s (20 atoms, 72 k-points, light settings) to 65 s (40 atoms, 50 k-points, light settings) on 16 vCPUs (AMD EPYC), summing to 4.6 min.", "r²SCAN relaxation, 2 runs (spin-polarised): 17 s (10 atoms, 162 k-points, 5 steps) and 63 s (20 atoms, 196 k-points, 4 steps) on 16 vCPUs (AMD EPYC).", "r²SCAN single point with band energies (20 atoms, 196 k-points, bands at 90 k-points, spin-polarised): 68 s on 16 vCPUs (AMD EPYC).", "Together these used 2.1 vCPU-hours."]}}